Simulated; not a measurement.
{"formula": "MgTe", "space_group": "R-3m", "property": "electric field gradients and quadrupole couplings", "method": {"name": "r²SCAN+rVV10", "program": "dft", "known_error": "In our tests on 74 crystals, 83 quadrupole couplings of various elements lay typically 10% from the measured ones, and within 25% four times in five, though small ones can be far off."}, "notes": ["The gradients are for atoms at rest. Vzz is the tensor's principal value of largest size. A coupling is the size of eQVzz/h, for the isotope's tabulated quadrupole moment Q (Stone, IAEA, INDC(NDS)-0833, 2021).", "Spin–orbit coupling is left out, which can move the gradients at and beside Te. In our tests it moved some heavy elements' by next to nothing, and Bi's in Bi₂Se₃ by over half.", "The remaining notes are on the crystal's structure and ground state.", "The gap in r²SCAN+rVV10 is typically 20 to 30% too narrow, by our tests."], "caution": "The crystal's structure or ground state is in some doubt; see the notes after the results.", "values": {"sites": {"Mg": {"Vzz_1e21_V_per_m2": 0.44, "asymmetry": 0.0, "Vzz_axis": "along c (towards a neighbouring Te)", "isotope": "25Mg", "quadrupole_coupling_size_MHz": 2.13, "highest_NQR_line_MHz": 0.64}, "Te": {"Vzz_1e21_V_per_m2": -2.15, "asymmetry": 0.0}}}, "structure": {"cell": {"a": 4.628, "c": 23.667}, "sites": [["Mg", "6c", 0, 0, 0.2113], ["Te", "6c", 0, 0, 0.0892]], "relaxed_in": "r²SCAN+rVV10", "starting_structure": "a calculated one from the Alexandria database"}, "ground_state": {"method": "r²SCAN+rVV10", "program": "dft", "energy_above_hull_meV_per_atom": 93, "magnetic_order": "none"}, "notes_on_the_results": {"notes": ["The remaining notes are on the crystal's structure and ground state.", "The crystal lies 93 meV per atom above another structure of this formula, a measured one (COD 1538744) in space group P6_3mc."]}, "run_times": {"this_property": ["r²SCAN+rVV10 single point with electric field gradients (4 atoms, 256 k-points): 8 s on 4 vCPUs (AMD EPYC)."]}}